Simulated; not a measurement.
{"formula": "CsTcF5", "space_group": "Imma", "property": "refractive index and optical absorption", "method": {"name": "r²SCAN by independent particles, moved to HSE06's gap, without excitons, local fields, phonons or spin–orbit coupling", "program": "dft", "known_error": "We have no test on magnets, and in our tests on 54 other crystals with direct gaps over 1.2 eV, it missed the refractive index measured below the gap by 3% on average."}, "notes": ["In a magnet one shift for all transitions is crude, and those within an ion's own shell, which colour many such crystals, are missing.", "The onsets share the error of HSE06's gap. In our one test on a magnet of a 4d or 5d metal HSE06's gap was about 2 eV wider than the measured one, and in 44 magnetic insulators of 3d metals it missed by 0.7 eV on average.", "The remaining notes are on the crystal's structure and ground state.", "r²SCAN can choose the wrong magnetic order, or give one to a crystal that really has none."], "caution": "The crystal's structure or ground state is in some doubt; see the notes after the results.", "structure": {"cell": {"a": 7.868, "b": 8.494, "c": 8.394}, "sites": [["Cs", "4e", 0, 0.25, 0.7259], ["Tc", "4c", 0.25, 0.25, 0.25], ["F", "4e", 0, 0.25, 0.2979], ["F", "8g", 0.25, 0.0242, 0.25], ["F", "8i", 0.2112, 0.25, 0.0248]], "relaxed_in": "r²SCAN", "starting_structure": "a calculated one from the Alexandria database"}, "values": {"refractive_index_at_long_wavelengths": 1.53, "electronic_permittivity": 2.34, "refractive_index_at_589_nm": 1.55, "refractive_index_at_589_nm_by_polarisation": {"along a": 1.53, "along b": 1.55, "along c": 1.56}, "birefringence_at_long_wavelengths": 0.034, "birefringence_at_589_nm": 0.03, "abbe_number": 42, "onset_of_direct_absorption_at_1_per_μm_eV": 4.41, "onset_above_band_gap_eV": 0.88, "onset_of_direct_absorption_at_10_per_μm_eV": 4.48, "direct_absorption_at_589_nm_per_μm": 0, "efficiency_of_an_ideal_solar_cell_0.5_μm_thick_by_direct_absorption_percent": 0.0}, "ground_state": {"method": "r²SCAN", "program": "dft", "energy_above_hull_meV_per_atom": 39, "magnetic_order": "antiferromagnetic"}, "notes_on_the_results": {"notes": ["Every transition is moved up by 1.59 eV, which makes the least direct gap 3.55 eV, as in HSE06. That is also its band gap, to within 0.02 eV.", "The transition across r²SCAN's least direct gap, at Γ, is forbidden or nearly so: its Kane energy 2|p|²/m is under 0.01 eV. No transition at that point up to 3.0 eV higher has a mean Kane energy of 1 eV.", "Direct absorption that is under 1 per μm, but can still matter in a thick piece, begins at the least direct gap of 3.55 eV.", "The polarisations' onsets lie close together: their spread, from where one reaches 1 per μm to where all do, is 0.01 eV.", "Up to 11 eV, the mean ε₂, smoothed by 0.1 eV, has 5 peaks, of which the lowest in energy and the most prominent are 0.83 at 4.5 eV, 3.5 at 7.6 eV, 2.0 at 9.6 eV and 4.6 at 10.2 eV.", "The remaining notes are on the crystal's structure and ground state.", "The crystal lies 39 meV per atom above another structure of this formula, one built by analogy with a form of RbCrF₅, in space group Pmc2_1.", "Without a U, the gap in r²SCAN of a compound with moments on an open d shell can be several times too narrow."]}, "run_times": {"this_property": ["HSE06 single point with band energies (14 atoms, 3×3×3 k-mesh, bands at 6 k-points, spin-polarised): 39 s on 16 vCPUs (Intel Xeon).", "r²SCAN single point with independent-particle optics (14 atoms, 192 k-points, 48-point k-mesh for the optics, 124 bands, k·p interpolation between the k-points, spin-polarised): 54 s on 16 vCPUs (Intel Xeon).", "r²SCAN single point with independent-particle optics (14 atoms, 192 k-points, 1 k-point for the optics, 33 empty bands, spin-polarised): 46 s on 16 vCPUs (Intel Xeon).", "Together these used 37 vCPU-minutes."]}}